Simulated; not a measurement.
{"formula": "Ag5PS4Cl2", "space_group": "Amm2", "property": "electric field gradients and quadrupole couplings", "method": {"name": "r²SCAN", "program": "dft", "known_error": "In our tests on 74 crystals, 83 quadrupole couplings of various elements lay typically 10% from the measured ones, and within 25% four times in five, though small ones can be far off."}, "notes": ["The gradients are for atoms at rest. Vzz is the tensor's principal value of largest size. A coupling is the size of eQVzz/h, for the isotope's tabulated quadrupole moment Q (Stone, IAEA, INDC(NDS)-0833, 2021). A site's number counts its element's sites in the structure's order.", "The remaining notes are on the crystal's structure and ground state.", "r²SCAN puts Cu's and Ag's filled d levels too high, so such a compound's gap is typically 0.6 to 1.1 eV too narrow, and can close."], "caution": "Some of these results are doubtful; see the notes after them.", "structure": {"cell": {"a": 7.419, "b": 11.22, "c": 6.211}, "sites": [["Ag", "2a", 0, 0, 0], ["Ag", "8f", 0.2803, 0.1945, 0.4562], ["P", "2b", 0.5, 0, 0.0547], ["S", "4c", 0.272, 0, 0.2467], ["S", "4e", 0.5, 0.1463, 0.8524], ["Cl", "4d", 0, 0.1698, 0.7053]], "relaxed_in": "r²SCAN", "starting_structure": "a measured one from the Crystallography Open Database"}, "values": {"sites": {"Ag1": {"Vzz_1e21_V_per_m2": 3.14, "asymmetry": 0.31}, "Ag2": {"Vzz_1e21_V_per_m2": 7.0, "asymmetry": 0.84}, "P": {"Vzz_1e21_V_per_m2": -0.34, "asymmetry": 0.8}, "S1": {"Vzz_1e21_V_per_m2": 16.7, "asymmetry": 0.05, "isotope": "33S", "quadrupole_coupling_size_MHz": 28.0, "highest_NQR_line_MHz": 14.0}, "S2": {"Vzz_1e21_V_per_m2": 18.7, "asymmetry": 0.04, "isotope": "33S", "quadrupole_coupling_size_MHz": 31.4, "highest_NQR_line_MHz": 15.7}, "Cl": {"Vzz_1e21_V_per_m2": -6.78, "asymmetry": 0.25, "Vzz_axis": "at 80° to its shortest bond (to Ag)", "isotope": "35Cl", "quadrupole_coupling_size_MHz": 13.4, "highest_NQR_line_MHz": 6.77}}}, "ground_state": {"method": "r²SCAN", "program": "dft", "energy_above_hull_meV_per_atom": 0, "magnetic_order": "none"}, "notes_on_the_results": {"notes": ["By Löwdin's projections, Cl's p orbital along the axis of Vzz holds 1.93 electrons, and the two across it 1.85 each on average. These counts move charge from anions to cations, so they compare only between sites with like neighbours, and to about 0.03 electron. In our tests an imbalance of under 0.2 electron followed the gradient poorly.", "Where the asymmetry is near 1, Vzz's sign and axis say little."]}, "run_times": {"this_property": ["r²SCAN single point with electric field gradients (12 atoms, 144 k-points): 25 s on 4 vCPUs (AMD EPYC).", "r²SCAN single point (12 atoms, 144 k-points): 34 s on 4 vCPUs (AMD EPYC).", "Together these used 3.9 vCPU-minutes."]}}